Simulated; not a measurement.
{"formula": "Ca12Al14O33", "space_group": "I-4", "property": "the electronic and static permittivities, Born charges and optical vibrations at Γ", "method": {"name": "the dielectric response, starting from the crystal as relaxed in HSE06+D3", "program": "our DFT code", "run_in": "HSE06+D3", "as_run": ["Our DFT code calculated the response to a field and the vibrations at Γ by perturbation theory in HSE06+D3, for the relaxed crystal. The force constants come from a coarser k-mesh than usual, and are corrected by the change that r²SCAN shows between the two."], "by_quantity": ["birefringence: HSE06+D3, of the electrons alone, at long wavelengths; in size", "refractive index: HSE06+D3, of the electrons alone, at long wavelengths"], "in_general": "Perturbation theory gives the electronic permittivity and, except in most magnets, the Born charges. Where it can't take the ground state's functional, another stands in. Harmonic vibrations give the ions' part. Against measurements, r²SCAN's electronic permittivity was typically 5% off (HSE06's 2%), at worst 31% high or 66% low, and the top frequency 3%. Across 120 crystals, r²SCAN's static permittivity was typically 4% off below 20, and 21% above. Our DFT code gives the electrons' response and force constants. A repeat uses VASP. Our own scripts take slopes where runs give only forces or Berry phases, impose symmetry and sum rules, find the modes, and apply Gonze and Lee's formulas.", "caveats": ["The real crystal has an extra oxide ion in a sixth of its cages, at random. This is an ordered model of it."]}, "notes": ["Our DFT code calculated the response to a field and the vibrations at Γ by perturbation theory in HSE06+D3, for the relaxed crystal. The force constants come from a coarser k-mesh than usual, and are corrected by the change that r²SCAN shows between the two."], "caution": "Some of these results are doubtful; see the notes after them.", "values": {"electronic_permittivity": 2.59, "static_permittivity": null, "refractive_index": 1.608, "birefringence": 0.005, "lowest_optical_vibration_at_Γ_in_cm⁻¹": 5, "highest_vibration_at_Γ_without_the_longitudinal_shift_in_cm⁻¹": 954, "highest_vibration_at_Γ_with_the_longitudinal_shift_in_cm⁻¹": 956}, "structure": {"cell": {"a": 11.911, "c": 11.819}, "sites": [["Ca", "4e", 0, 0, 0.3214], ["Ca", "4f", 0, 0.5, 0.5154], ["Ca", "8g", 0.1102, 0.247, 0.1222], ["Ca", "8g", 0.136, 0.7546, 0.6232], ["Al", "2a", 0, 0, 0], ["Al", "2c", 0, 0.5, 0.25], ["Al", "8g", 0.0163, 0.7689, 0.8566], ["Al", "8g", 0.0183, 0.7305, 0.3924], ["Al", "8g", 0.126, 0.2504, 0.6258], ["O", "2b", 0, 0, 0.5], ["O", "8g", 0.0359, 0.1907, 0.7235], ["O", "8g", 0.0376, 0.3086, 0.5248], ["O", "8g", 0.059, 0.597, 0.3409], ["O", "8g", 0.0601, 0.8926, 0.9216], ["O", "8g", 0.0679, 0.3185, 0.9363], ["O", "8g", 0.0689, 0.1938, 0.3061], ["O", "8g", 0.1468, 0.7105, 0.8147], ["O", "8g", 0.154, 0.7793, 0.428]], "relaxed_in": "HSE06+D3", "starting_structure": "a calculated one from the Alexandria database"}, "notes_on_the_results": {"notes": ["Electronic permittivity ε∞, with the ions held: 2.58 in the plane of a and b and 2.60 along c, with a mean of 2.59. Well below the gap and above the vibrations, the mean gives a refractive index of 1.608, and the birefringence is 0.005, with the higher index for a field along c.", "Born charges in e, as means over directions, with their range over an element's sites: Ca +2.17 to +2.27, Al +2.44 to +2.55, O −2.18 to −1.82.", "The static permittivity is too unsure to count as a result. A polar vibration, at 5 cm⁻¹, is too near zero to tell whether the crystal would distort, since for such a vibration a real frequency under 30 cm⁻¹ can't be told from an imaginary one. As calculated, the static permittivity would be 565 in the plane of a and b and 6.63 along c, with a mean of 379. The polar vibrations' mean frequency, weighted by what each adds and taken over inverse squares, is only roughly 5 cm⁻¹.", "Optical vibrations at Γ, without the longitudinal shift, run from 5 to 954 cm⁻¹, and number 174. The lowest one's kinetic energy is 75% O and 19% Ca, and the highest one's 74% O and 26% Al. With the field that a long polar wave brings, the highest frequency in any direction is 956 cm⁻¹."], "on_the_method": {"caveats": ["The static permittivity is too unsure to count as a result. A polar vibration, at 5 cm⁻¹, is too near zero to tell whether the crystal would distort, since for such a vibration a real frequency under 30 cm⁻¹ can't be told from an imaginary one."]}}, "run_times": {"this_calculation": ["Our DFT code, HSE06+D3 DFPT Γ-point phonons with their ground state (59 atoms, 4 k-points): 20 min on 32 vCPUs (AMD EPYC).", "Our DFT code, r²SCAN DFPT Γ-point phonons with their ground state, 2 runs (59 atoms): 72 s (4 k-points) and 7.0 min (3×3×3 k-mesh) on 16 vCPUs (AMD EPYC).", "Our DFT code, HSE06 single point (59 atoms, 2×2×2 k-mesh): 39 s on 16 vCPUs (AMD EPYC).", "Our DFT code, HSE06 DFPT permittivity and Born charges with their ground state (59 atoms, 2×2×2 k-mesh): 22 min on 32 vCPUs (AMD EPYC).", "Together these used 25 vCPU-hours."]}}